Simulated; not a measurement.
{"formula": "LaNi2GaGe", "space_group": "P4/nmm", "property": "electric field gradients and quadrupole couplings", "method": {"name": "r²SCAN", "program": "our DFT code", "known_error": "In our tests on 74 crystals, 83 quadrupole couplings of various elements lay typically 10% from the measured ones, and within 25% four times in five, though small ones can be far off."}, "notes": ["The gradients are for atoms at rest. Vzz is the tensor's principal value of largest size. A coupling is the size of eQVzz/h, for the isotope's tabulated quadrupole moment Q (Stone, IAEA, INDC(NDS)-0833, 2021). A site's number counts its element's sites in the structure's order."], "caution": "Some of these results are doubtful; see the notes after them.", "structure": {"origin_choice": 2, "cell": {"a": 4.185, "c": 9.808}, "sites": [["La", "2c", 0.25, 0.25, 0.2465], ["Ni", "2a", 0.75, 0.25, 0], ["Ni", "2c", 0.25, 0.25, 0.632], ["Ga", "2b", 0.75, 0.25, 0.5], ["Ge", "2c", 0.25, 0.25, 0.8773]], "relaxed_in": "r²SCAN", "starting_structure": "a guess, made by putting other elements into another crystal's structure, and relaxing or resizing it with learned potentials"}, "values": {"sites": {"La": {"Vzz_1e21_V_per_m2": 5.25, "asymmetry": 0.0, "isotope": "139La", "quadrupole_coupling_size_MHz": 26.1, "highest_NQR_line_MHz": 5.6}, "Ni1": {"Vzz_1e21_V_per_m2": 0.74, "asymmetry": 0.0, "isotope": "61Ni", "quadrupole_coupling_size_MHz": 2.9, "highest_NQR_line_MHz": 1.45}, "Ni2": {"Vzz_1e21_V_per_m2": -0.75, "asymmetry": 0.0, "isotope": "61Ni", "quadrupole_coupling_size_MHz": 2.94, "highest_NQR_line_MHz": 1.47}, "Ga": {"Vzz_1e21_V_per_m2": -2.97, "asymmetry": 0.0, "Vzz_axis": "along c", "isotope": "69Ga", "quadrupole_coupling_size_MHz": 12.3, "highest_NQR_line_MHz": 6.13}, "Ge": {"Vzz_1e21_V_per_m2": 0.54, "asymmetry": 0.0, "isotope": "73Ge", "quadrupole_coupling_size_MHz": 2.54, "highest_NQR_line_MHz": 0.424}}}, "ground_state": {"method": "r²SCAN", "program": "our DFT code", "energy_above_hull_meV_per_atom": 0, "magnetic_order": "none"}, "notes_on_the_results": {"notes": ["By Löwdin's projections, Ga's p orbital along the axis of Vzz holds 0.85 electrons, and the two across it 0.75 each on average. These counts move charge from anions to cations, so they compare only between sites with like neighbours, and to about 0.03 electron. In our tests an imbalance of under 0.2 electron followed the gradient poorly.", "The gradient at Ni1 and Ni2 is less sure than the known error says. In our repeats of gradients over 0.3 × 10²¹ V/m² that passed our other checks, our DFT code's and VASP's sizes differed by over a quarter at 17 of 48 sites of Ni and 12 of 44 of Ir, against 4% of all others.", "At La, Ni1, Ni2 and Ge, a coarser mesh of k-points may change the gradient by up to a quarter, or by 0.04 × 10²¹ V/m² where it is small."]}, "run_times": {"this_property": ["Our DFT code, r²SCAN single point with electric field gradients, 2 runs (10 atoms): 17 s (1,152 k-points) and 24 s (2,352 k-points) on 16 vCPUs (AMD EPYC).", "Our DFT code, r²SCAN single point (10 atoms, 576 k-points): 45 s on 4 vCPUs (AMD EPYC).", "Together these used 14 vCPU-minutes."]}}